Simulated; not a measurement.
{"formula": "CaMnZnH6", "space_group": "P6_3/mmc", "property": "effective masses", "method": {"name": "r²SCAN without spin–orbit coupling or phonons, as the bare bands' conductivity masses, averaged over each edge's carriers at 300 K", "program": "The DFT code and BoltzTraP2 26.3.1"}, "notes": ["A carrier's mass is the harmonic mean over directions.", "The distance to the next band is the least at one k-point, among the states within 0.1 eV of the edge.", "The masses are averaged over magnetic domains.", "The moments are held in their order, which a real crystal may have lost at 300 K. Another order, even of nearly the same energy, can halve or double a heavy mass.", "The magnetic cell is 4 times as large as the crystal's primitive cell. That folds the bands, so the next band can be the same one, brought from another wavevector.", "The remaining notes are on the crystal's structure and ground state.", "r²SCAN can choose the wrong magnetic order, or give one to a crystal that really has none."], "caution": "Some of these results are doubtful; see the notes after them.", "structure": {"cell": {"a": 4.476, "c": 8.888}, "sites": [["Ca", "2a", 0, 0, 0], ["Mn", "2c", "1/3", "2/3", 0.25], ["Zn", "2d", "1/3", "2/3", 0.75], ["H", "12k", 0.4822, 0.9644, 0.1229]], "relaxed_in": "r²SCAN", "starting_structure": "a calculated one from the Alexandria database"}, "values": {"electron_mass_mₑ": 3.2, "electron_density_of_states_mass_mₑ": 8.6, "effective_density_of_conduction_states_at_300_K_per_cm3": 6.3e+20, "distance_to_the_next_conduction_band_of_its_spin_eV": 0.0, "hole_mass_mₑ": 0.98, "hole_masses_by_direction_mₑ": {"in the ab plane": 0.99, "along c": 0.94}, "hole_density_of_states_mass_mₑ": 0.93, "effective_density_of_valence_states_at_300_K_per_cm3": 2.2e+19, "distance_to_the_next_valence_band_of_its_spin_eV": 0.23}, "ground_state": {"method": "r²SCAN", "program": "dft", "energy_above_hull_meV_per_atom": 69, "magnetic_order": "antiferromagnetic"}, "notes_on_the_results": {"notes": ["Two bands of one spin meet at the conduction bottom, to within 5 meV.", "The gap of these bands, 0.50 eV, is well under HSE06's, 1.55, but HSE06 can overstate the gaps of such compounds, so either may be the nearer.", "The real crystal may be a metal, without these band edges.", "The remaining notes are on the crystal's structure and ground state.", "In its magnetic order, a distortion strains the crystal by up to 0.5% and shifts atoms by up to 0.05 Å, which is averaged out in the structure that is given.", "Without a U, the gap in r²SCAN of a compound with moments on an open d shell can be several times too narrow."], "on_the_method": {"known_error": "We have no test on magnets or on bands as narrow as its electrons', whose masses depend strongly on the functional, and whose real carriers often hop as small polarons."}}, "run_times": {"this_property": ["r²SCAN single point with band energies, 7 runs (72 atoms, 144 k-points, spin-polarised): from 69 s (bands at 1 k-point) to 6.2 min (bands at 320 k-points) on 16 vCPUs (Intel Xeon), summing to 25 min.", "BoltzTraP2, band interpolation and Boltzmann transport (72 atoms, 24 bands, 423 irreducible k-points): 11 s on 4 vCPUs (Intel Xeon).", "Together these used 6.8 vCPU-hours."]}}